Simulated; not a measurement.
{"formula": "TlSmMo2O8", "space_group": "P4/nnc", "property": "dielectric response", "method": {"name": "r²SCAN perturbation theory, at 0 K", "program": "our DFT code", "known_error": "In our tests against measurements, in r²SCAN, electronic permittivities under 5, in transition metals' compounds, were typically 10% off (4 crystals), and static ones under 20 were 4% off (85, mostly measured at room temperature); in oxides with 4f in the core, three electronic ones were within 7% and four static ones under 30 were 1 to 22% off."}, "notes": ["The indices and the reflectance, at normal incidence, hold well below the gap and above the vibrations, and the polarisability is by Clausius and Mossotti's relation. A single permittivity is a mean over directions, and the single index and the reflectance follow from the mean electronic permittivity. The principal indices are listed lowest first, and the birefringence is their spread.", "Tensors have x along a and y in the plane of a and b, and a Born tensor is that of the atom at its site's listed position, with a row for each direction of the field.", "The listed frequencies are harmonic, at Γ and transverse, with each degenerate set given once. Stability away from Γ wasn't calculated.", "The values leave out spin–orbit coupling.", "The remaining notes are on the crystal's structure and ground state.", "Sm is calculated as trivalent, with its 4f electrons held in the core, so their moment and levels are left out. Its PAW file is pslibrary's, regenerated with an added f projector that was set by agreement with VASP.", "Sm's empty 4f level may really lie below the conduction band, and narrow the gap.", "The gap in r²SCAN is usually too narrow, unless a real 4f level lies inside it.", "The ground state's values with spin–orbit coupling are our DFT code's without it, plus the changes that VASP finds in r²SCAN, since our DFT code can't add it with our PAW files that hold 4f electrons in the core."], "values": {"static_permittivity": 14.4, "electronic_permittivity": 4.02, "ionic_permittivity": 10.4, "refractive_index": 2.0, "principal_refractive_indices": [2.0, 2.0, 2.015], "birefringence": 0.016, "reflectance_below_the_gap": 0.112, "electronic_polarisability_Å3_per_formula_unit": 22.2, "static_permittivity_tensor": [[15.2, 0, 0], [0, 15.2, 0], [0, 0, 12.8]], "electronic_permittivity_tensor": [[4.0, 0, 0], [0, 4.0, 0], [0, 0, 4.06]], "born_charges_e": [{"site": "Tl", "mean": 1.84, "tensor": [[2.0, 0, 0], [0, 2.0, 0], [0, 0, 1.51]]}, {"site": "Sm", "mean": 4.98, "tensor": [[4.92, 0, 0], [0, 4.92, 0], [0, 0, 5.09]]}, {"site": "Mo", "mean": 4.44, "tensor": [[4.36, -0.04, 0], [0.04, 4.36, 0], [0, 0, 4.6]]}, {"site": "O", "mean": -1.96, "tensor": [[-2.4, -0.39, 1.19], [-0.55, -1.51, 0.69], [1.3, 0.66, -1.98]]}], "infrared_active_frequencies_cm-1": [41, 45, 87, 144, 147, 155, 188, 269, 323, 330, 349, 792, 804, 809], "permittivity_that_each_adds": [4.17, 0.85, 0.08, 0.04, 1.54, 1.81, 0.06, 0.09, 0.49, 0.12, 0.02, 0.42, 0.43, 0.28], "other_optical_frequencies_cm-1": [34, 39, 88, 127, 133, 139, 143, 146, 149, 184, 193, 198, 199, 205, 267, 295, 300, 302, 313, 340, 341, 352, 363, 379, 382, 398, 404, 794, 796, 814, 834, 916, 917, 920, 926, 942], "highest_polar_longitudinal_frequency_cm-1": 927}, "structure": {"origin_choice": 2, "cell": {"a": 6.256, "c": 9.491}, "sites": [["Tl", "2a", 0.25, 0.25, 0.25], ["Sm", "2b", 0.25, 0.25, 0.75], ["Mo", "4d", 0.25, 0.75, 0], ["O", "16k", 0.0541, 0.636, 0.1116]], "relaxed_in": "r²SCAN", "starting_structure": "a calculated one from the Materials Project"}, "ground_state": {"method": "r²SCAN", "program": "our DFT code", "energy_above_hull_meV_per_atom": 0, "magnetic_order_without_4f_moments": "none"}, "notes_on_the_results": {"notes": ["Of the 10.4 that the ions add to the mean permittivity, 4.17 comes from the vibration at 41 cm⁻¹ (kinetic energy 69% Tl, 12% Mo and 11% O), 1.81 from that at 155 cm⁻¹ (63% Sm, 20% O and 18% Mo) and 1.54 from that at 147 cm⁻¹ (65% Sm, 19% Mo and 16% O). The polar vibrations' mean frequency, weighted by what each adds and taken over inverse squares, is 58 cm⁻¹.", "The lowest optical vibration's kinetic energy is 99% Tl, and the highest one's 81% O and 19% Mo.", "The structure's symmetry forbids piezoelectricity."]}, "run_times": {"this_property": ["Our DFT code, r²SCAN DFPT Γ-point phonons, permittivity and Born charges with their ground state (24 atoms, 36 k-points): 4.0 min on 16 vCPUs (AMD EPYC)."]}}